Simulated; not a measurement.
{"formula": "Ba4Mn3TiO12", "space_group": "R-3m", "property": "magnetocrystalline anisotropy and orbital moments", "method": {"name": "r²SCAN with spin–orbit coupling, in the projected form, by second variation", "program": "dft", "known_error": "On insulators with first-row d³ or high-spin d⁵ ions in our tests, it missed the measured anisotropy by up to 0.35 meV per magnetic atom. On eight of those in the DFT code, second variation missed by up to 0.13 meV, which was half of that crystal's measured value, and gave the wrong sign for one with a tiny anisotropy. r²SCAN has no unique form for spins that can tilt. On 60 random magnets with small cells, in the DFT code but with older PAW data and coarser k-meshes, the spin–orbit part in its multicollinear form, which we trust less, differed from the projected form's by a median of 21%, and had the other sign for 6. In the projected form, second variation came within 10% of self-consistent runs for 56 of the 58 of those that had both."}, "notes": ["These values belong to the calculated collinear order, which may well not be the real one, and another order would have others.", "In the calculated order, spins are opposed in all of the Mn1–Mn2 pairs at 2.50 Å. An element's sites are numbered as they come in the structure. The real crystal's pattern can be another.", "The anisotropy is for 0 K, and includes the dipolar energy. We haven't tested the orbital moments against measurements.", "The remaining notes are on the crystal's structure and ground state.", "In our tests on oxides, the gap in r²SCAN with a U missed measured ones by 0.5 eV on average, and was about as often too wide as too narrow.", "r²SCAN+U can choose the wrong magnetic order, or give one to a crystal that really has none."], "caution": "Some of these results are doubtful; see the notes after them.", "values": {"anisotropy_constant_MJ_per_m3": -0.17, "anisotropy_energy_meV_per_magnetic_atom": -0.09, "easy_plane_at_right_angles_to": "c", "direction_is_clear_of_the_known_error": false, "orbital_moments_μB": {"spins along c": {"Mn1": -0.009, "Mn2": -0.012}, "spins along a": {"Mn1": -0.012, "Mn2": -0.013}}}, "structure": {"cell": {"a": 5.667, "c": 27.799}, "sites": [["Ba", "6c", 0, 0, 0.2125], ["Ba", "6c", 0, 0, 0.3729], ["Mn", "3a", 0, 0, 0], ["Mn", "6c", 0, 0, 0.0901], ["Ti", "3b", 0, 0, 0.5], ["O", "18h", 0.1471, 0.8529, 0.956], ["O", "18h", 0.1662, 0.8338, 0.1263]], "relaxed_in": "r²SCAN+U (U = 1.7 eV on Mn and 1.4 eV on Ti)", "starting_structure": "a guess, made by putting other elements into another crystal's structure, and relaxing or resizing it with learned potentials"}, "ground_state": {"method": "r²SCAN+U", "program": "dft", "energy_above_hull_meV_per_atom": 0, "magnetic_order": "antiferromagnetic"}, "notes_on_the_results": {"notes": ["Spin–orbit coupling is added to the collinear state by second variation. In r²SCAN the spin moments within atomic spheres are Mn1 ±2.41, Mn2 ±2.45, O1 ±0.03, O2 ±0.04 μB. This calculation leaves out the U, so its moments and gap differ from the ground state's. Without spin–orbit coupling, and on a rough k-mesh, the gap is about 2.6 eV.", "The spins come out lying in the plane at right angles to c. Along c they cost 0.090 meV per magnetic atom more, so K = −0.168 MJ/m³. In our tests on insulators semilocal functionals have missed by as much as this K, so which direction is easiest is in some doubt.", "In meV per magnetic atom, the energy along a less that along c is made of −0.037 from spin–orbit coupling in second variation and −0.053 from the dipolar fields between the atoms (without a sample's shape). Half the change in each element's spin–orbit energy is Ba +0.001, Mn −0.039, Ti +0.000, O +0.001. That splits what two elements cause together equally between them, and would add up to the first part if second order were exact.", "Orbital moments are means over a site's atoms, projected on orthogonalised (Löwdin) atomic orbitals, in second variation, and positive where parallel to the atom's spin.", "The dipolar part is summed over the spin density of the run without spin–orbit coupling. It leaves out each atom's field on itself, taking an atom to be all the points that lie nearest to it. With touching spheres as the atoms, it would be −0.056 meV per magnetic atom, in place of −0.053.", "In its projected form, r²SCAN sees the spin density only along the direction that is being tested, so a tilt of the spins away from that direction has no exchange field.", "The finest k-mesh has 128 points, with a smearing of 0.05 eV. The directions are compared by their free energies at that smearing. The PAW data and the cutoff, of 594 eV, are the defaults of the DFT code."]}, "run_times": {"this_property": ["r²SCAN single point (40 atoms, 16 k-points, spin-polarised): 23 s on 8 vCPUs (Intel Xeon).", "NumPy and SciPy, dipolar sum over the spin density: 51 s on 8 vCPUs (Intel Xeon).", "r²SCAN single point with force-theorem magnetic anisotropy, continued from the converged state, 2 runs (40 atoms, 16 k-points, spin-polarised): 62 s and 3.2 min (128-point k-mesh for the non-self-consistent bands) on 8 vCPUs (Intel Xeon).", "Together these used 43 vCPU-minutes."]}}